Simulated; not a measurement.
{"formula": "RbYPuCl6", "space_group": "P-31c", "property": "magnetic ground state among collinear orders", "method": {"name": "r²SCAN+rVV10", "program": "dft", "known_error": "On compounds of Ce, Yb and the actinides in our tests, it told rightly whether a magnet has a net moment or is an antiferromagnet in 29 of 41, and gave moments to 30 of 43 that have no magnetic order."}, "notes": ["The moments are spins alone, and a site's is that within a sphere whose radius is about 0.4 of its atom's shortest bond.", "The values with spin–orbit coupling rest on a further run, with no atom moved and the spins started along c. All the others leave it out. A small change in an actinide's spin doesn't show that the coupling matters little.", "A partly filled 5f shell has several states in r²SCAN, and a calculation can end in one that is up to 0.1 eV per atom above the lowest, with another gap and another ranking of the magnetic orders.", "The moments on plutonium are the spins alone, without the orbital moment, which opposes the spin and is usually as large or larger. The real moments on plutonium, and their order, may be quite different, or they may vanish. With five 5f electrons plutonium's real moment is about 1 μB at most, and with six it is zero, so a larger spin here doesn't mean a larger real moment.", "r²SCAN puts the filled 5f levels of plutonium too high and the empty ones too low, so the real gap may be much wider than r²SCAN's, as it was by 1.5 to 2 eV in our tests of three dioxides.", "The ground state's two gaps alone don't show whether spin–orbit coupling has inverted the bands.", "With spin–orbit coupling a gap in r²SCAN+rVV10 is usually too narrow, unless the bands are inverted, so it needn't be nearer the real one than the gap without."], "caution": "Some of these results are doubtful; see the notes after them.", "structure": {"cell": {"a": 7.22, "c": 13.25}, "sites": [["Rb", "2b", 0, 0, 0], ["Y", "2c", "1/3", "2/3", 0.25], ["Pu", "2d", "2/3", "1/3", 0.25], ["Cl", "12i", 0.0199, 0.3827, 0.1346]], "relaxed_in": "r²SCAN+rVV10", "starting_structure": "a calculated one from the Alexandria database"}, "values": {"magnetic_order": "ferromagnetic", "kind_of_order_is_decided_in_this_method": false, "net_moment_μB_per_formula_unit": 6.0, "magnetisation_T": 0.23, "site_moments_μB": {"Y": 0.05, "Pu": 5.38}, "with_spin_orbit": {"sizes_of_spin_moments_μB": {"Pu": 5.19}, "net_spin_moment_μB_per_formula_unit": 5.86}, "without_it_on_the_same_k_points": {"sizes_of_spin_moments_μB": {"Pu": 5.38}, "net_spin_moment_μB_per_formula_unit": 6.0}, "list_of_orders": [{"order": "parallel spins", "energy_meV_per_magnetic_atom": 0}, {"order": "spins opposed in none of the Pu–Pu pairs at 7.22 Å and half at 7.83 Å", "energy_meV_per_magnetic_atom": 0.1}, {"order": "spins opposed in none of the Pu–Pu pairs at 7.22 Å and all at 7.83 Å", "energy_meV_per_magnetic_atom": 0.2}, {"order": "spins opposed in 2/3 of the Pu–Pu pairs at 7.22 Å and 1/3 at 7.83 Å", "energy_meV_per_magnetic_atom": 0.9}]}, "ground_state": {"method": "r²SCAN+rVV10", "program": "dft", "energy_above_hull_meV_per_atom": 64}, "notes_on_the_results": {"notes": ["By their coarse meshes of k-points, the list's energies can be several meV off.", "The magnetic order is undecided, since the lowest states are too close to rank with confidence. One of them has opposed spins and no net moment, and the values are for another. The spins lie 7.2 Å or more apart and hardly couple, so they would be paramagnetic at all but the lowest temperatures.", "This is the lowest state found from 11 collinear starts. The list's distances and energies, per Pu, are from rougher runs with fewer k-points, on the structure relaxed from parallel spins. The list leaves out further states, from +0.9 up."]}}